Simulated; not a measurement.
{"material": "amorphous SiO₂/largely crystalline HfO₂ with an oxide layer of 75% Ca and 25% Nb", "family": "dipole layers between amorphous silica and largely crystalline hafnia", "design": {"dopant": "Nb", "codopant": "Ca", "share": 75}, "added_cations_1e14_per_cm2": {"Ca": 5.44, "Nb": 1.81}, "method": "Learned potentials made this structure. NEP89 quenched the two films, and PET-MAD relaxed them, and then, with every mass set to 25 u, melted the middle of the stack at 5000 K, held it at 3200 K for 4.5 ps, cooled it to 1400 K in 9 ps and then to 100 K, and relaxed it. r²SCAN at 500 eV (PAW, Γ point, dipole correction) then relaxed it for up to 12 steps, towards 0.12 eV/Å. Atoms tagged 0 stayed where the potentials put them, and those tagged 2 moved as one body. The undoped stacks' and crystalline oxides' values were calculated beforehand in the DFT code, with the same PAW files. A threshold shift is the vacuum step of a blank, which is the same stack with a layer of HfO₂, less this stack's.", "check_against_measurements": "This method missed its check: for six elements, differences between mean shifts were 0.32 V off, where 0.25 was allowed and predicting no change gives 0.44. That supports a large change's direction, and not its size. The other quantities are unchecked. No measured shift was compared for Ca. No measured shift was compared for Nb.", "limits": "There is no silicon channel, gate metal or fixed charge, and the layer was put at the interface by hand. The potentials have no explicit long-range electrostatics. PET-MAD's energies favour large dipoles more than r²SCAN's do, so it probably exaggerates differences between layers. The slab's free faces can set its gap. The melt's height is fixed by an assumed volume for each oxide, which the added thickness mostly repeats.", "note": "This is one small glass. Its step scatters from glass to glass by 0.6 to 1.2 V, depending on the layer, so only the mean of many is a prediction. A state's shares are as the DFT code divides it among the atoms, and another division would give other shares.", "zero_of_the_shifts": "The blank only adds HfO₂ to HfO₂, which should shift nothing, yet its vacuum step lies 0.26 ± 0.05 V from that of the stack with no layer, for an unknown cause. So the zero of these shifts is unsure by about that much, and those from the blank were mostly more negative than the measured ones.", "threshold_shift_of_all_cells_V": {"mean": -0.777, "standard_error": 0.077, "cells": 128, "mean_from_the_stack_with_no_layer": -0.513}, "r2SCAN": {"vacuum_step_hafnia_less_silica_eV": -0.841, "slab_gap_eV": 4.164, "highest_filled_state_shares": {"O": 0.94, "Si": 0.05, "Hf": 0.0, "Ca": 0.01, "Nb": 0.0}, "lowest_empty_state_shares": {"O": 0.32, "Si": 0.01, "Hf": 0.03, "Ca": 0.03, "Nb": 0.6}, "threshold_shift_V": -0.778, "largest_force_left_eV_per_angstrom": 0.082, "dopants": {"Ca": {"effective_coordination_number": 4.86, "oxygen_bond_angstrom": 2.37, "share_of_its_oxygens_on_Si": 0.6, "share_of_its_oxygens_on_Hf": 0.36}, "Nb": {"effective_coordination_number": 4.19, "oxygen_bond_angstrom": 1.905, "share_of_its_oxygens_on_Si": 0.22, "share_of_its_oxygens_on_Hf": 0.56}}, "Si_O_Si_bridges": 42, "oxygens_on_one_Si": 12, "O_O_bonds": 0}, "structure_from_the_learned_potentials": {"cell_angstrom": [10.5, 10.5, 29.0], "elements": "O O O O O O Si Si O Si Si O Si Si O O O Si O O O O O Si O Si O O O O O O Si O O Si Si Si O Si O O O O Si O O O Si O O Si Si Si O Si O O O Si O Si O O O Si O O O Si O O O Hf O Hf O O Hf O O O O O Hf Hf O O O O O O Hf O Hf O O O O Hf O O O O O O Hf Hf Hf Hf O O Hf O O O Hf Hf O O O Hf O O O Hf Hf Hf O Hf O O O Hf Hf O O Hf O O O O O Hf O O Ca Ca O O O Ca O Nb O Ca O Ca Nb O O Ca O", "tags": "0100101101011100000011111000011001011101100101010000111000100011111111112112211222121222121121121111222111121211222221222121222221211211121121111111111111111111111", "positions_angstrom": [[6.141, 8.973, 7.414], [1.871, 2.278, 10.504], [9.391, 1.949, 9.174], [10.166, 5.298, 6.368], [0.826, 7.598, 9.878], [6.963, 2.756, 8.526], [8.336, 3.207, 9.265], [0.405, 8.023, 13.844], [1.742, 6.793, 5.596], [5.102, 8.564, 10.127], [8.683, 5.002, 6.974], [8.906, 0.245, 11.279], [1.006, 2.462, 11.904], [1.294, 2.571, 16.288], [5.403, 3.307, 6.568], [3.148, 7.397, 7.772], [1.824, 9.548, 8.097], [3.17, 6.574, 6.368], [3.683, 3.306, 8.546], [4.172, 9.455, 9.163], [6.248, 5.455, 11.02], [0.401, 1.132, 12.703], [9.587, 5.862, 11.195], [3.402, 2.774, 10.102], [6.328, 7.679, 9.522], [0.199, 6.823, 6.118], [8.494, 9.266, 6.69], [4.538, 7.1, 5.639], [6.724, 8.22, 5.118], [5.388, 9.588, 11.339], [2.984, 5.749, 13.322], [7.877, 6.436, 6.752], [0.592, 8.653, 8.684], [3.787, 3.989, 11.178], [10.077, 9.801, 9.167], [9.035, 0.4, 9.66], [0.558, 6.565, 11.09], [6.538, 0.762, 13.981], [7.638, 0.006, 8.928], [9.035, 4.437, 11.796], [6.325, 1.739, 15.251], [3.407, 5.007, 6.619], [8.854, 4.558, 8.547], [1.652, 5.372, 11.078], [5.357, 8.448, 6.057], [1.966, 3.342, 12.879], [4.016, 9.436, 6.399], [3.395, 0.036, 12.696], [8.147, 7.855, 5.908], [7.968, 3.675, 6.288], [6.979, 1.038, 6.581], [7.304, 10.127, 7.401], [4.626, 0.491, 11.803], [5.577, 6.224, 9.864], [7.05, 9.527, 16.503], [4.506, 4.257, 7.535], [0.11, 7.644, 7.52], [5.345, 5.358, 8.448], [8.313, 4.49, 13.211], [3.329, 9.028, 7.847], [9.567, 7.525, 5.14], [6.842, 2.643, 6.916], [10.242, 3.379, 11.645], [8.222, 0.766, 13.753], [1.824, 8.462, 14.48], [9.491, 0.232, 12.799], [4.281, 7.186, 10.584], [0.296, 1.351, 15.914], [8.002, 3.588, 10.792], [2.647, 4.692, 12.195], [0.826, 7.519, 12.352], [4.367, 1.527, 10.539], [10.432, 3.65, 23.88], [3.378, 9.424, 18.428], [8.795, 8.157, 18.261], [10.43, 10.341, 22.354], [5.18, 9.222, 22.067], [6.911, 7.864, 19.929], [5.19, 6.805, 19.752], [5.18, 6.5, 21.868], [5.181, 3.971, 22.058], [6.928, 3.651, 23.877], [3.393, 2.652, 19.864], [8.68, 9.226, 22.061], [5.163, 1.523, 19.724], [6.93, 5.089, 22.348], [10.432, 6.457, 23.82], [10.428, 1.207, 23.831], [6.91, 2.647, 19.877], [1.679, 9.221, 22.063], [10.473, 7.878, 20.128], [10.399, 5.351, 20.132], [1.679, 7.748, 23.451], [3.377, 0.129, 20.194], [3.47, 4.195, 18.491], [8.681, 3.976, 22.065], [0.389, 4.013, 16.197], [5.154, 2.853, 18.0], [3.698, 4.571, 16.463], [7.018, 9.362, 18.521], [5.188, 1.25, 21.87], [8.68, 6.503, 21.865], [3.427, 8.897, 23.882], [7.02, 0.136, 20.206], [3.39, 5.395, 20.208], [10.444, 2.662, 19.88], [6.941, 4.126, 18.431], [1.68, 2.502, 23.456], [8.702, 6.714, 19.726], [5.179, 7.75, 23.454], [2.732, 2.298, 15.602], [7.06, 5.341, 20.171], [10.432, 5.087, 22.348], [3.431, 6.454, 23.823], [1.684, 6.498, 21.865], [10.428, 8.898, 23.878], [3.43, 10.335, 22.353], [10.466, 9.283, 18.694], [6.929, 6.457, 23.822], [6.93, 8.899, 23.88], [8.681, 1.256, 21.87], [1.678, 1.484, 19.742], [1.682, 3.969, 22.061], [5.202, 0.07, 18.408], [3.431, 3.648, 23.878], [3.431, 5.087, 22.348], [8.679, 7.753, 23.45], [5.182, 2.503, 23.452], [3.433, 1.206, 23.823], [8.675, 1.542, 19.751], [1.676, 1.249, 21.873], [3.474, 7.911, 19.841], [1.604, 8.12, 18.148], [6.93, 10.341, 22.355], [10.4, 4.122, 18.419], [10.436, 0.124, 20.246], [5.214, 5.348, 18.439], [8.68, 2.503, 23.457], [3.661, 9.703, 16.342], [1.627, 2.779, 17.962], [6.934, 1.208, 23.83], [4.978, 3.905, 14.086], [5.832, 9.838, 14.228], [1.699, 6.752, 19.732], [1.64, 0.099, 18.289], [8.671, 2.842, 18.021], [3.62, 7.92, 13.002], [2.038, 5.911, 15.471], [10.286, 6.817, 14.713], [9.934, 9.355, 13.531], [5.235, 8.126, 17.89], [6.11, 3.724, 12.205], [4.878, 7.42, 14.96], [5.3, 8.881, 15.898], [5.833, 1.337, 12.61], [2.179, 0.261, 14.668], [6.705, 4.276, 16.314], [8.824, 5.213, 15.295], [5.076, 3.43, 15.766], [1.68, 5.35, 18.249], [8.726, 5.381, 18.096], [8.542, 1.165, 16.25], [8.791, 0.163, 18.264]]}, "structure_after_r2SCAN": {"cell_angstrom": [10.5, 10.5, 29.0], "elements": "O O O O O O Si Si O Si Si O Si Si O O O Si O O O O O Si O Si O O O O O O Si O O Si Si Si O Si O O O O Si O O O Si O O Si Si Si O Si O O O Si O Si O O O Si O O O Si O O O Hf O Hf O O Hf O O O O O Hf Hf O O O O O O Hf O Hf O O O O Hf O O O O O O Hf Hf Hf Hf O O Hf O O O Hf Hf O O O Hf O O O Hf Hf Hf O Hf O O O Hf Hf O O Hf O O O O O Hf O O Ca Ca O O O Ca O Nb O Ca O Ca Nb O O Ca O", "tags": "0100101101011100000011111000011001011101100101010000111000100011111111112112211222121222121121121111222111121211222221222121222221211211121121111111111111111111111", "positions_angstrom": [[6.141, 8.973, 7.414], [2.081, 2.272, 10.523], [9.391, 1.949, 9.174], [10.166, 5.298, 6.368], [0.909, 7.628, 9.868], [6.963, 2.756, 8.526], [8.352, 3.206, 9.258], [0.692, 8.165, 13.822], [1.742, 6.793, 5.596], [5.216, 8.6, 10.049], [8.683, 5.002, 6.974], [9.031, 0.267, 11.275], [1.207, 2.531, 11.883], [1.896, 2.852, 16.121], [5.403, 3.307, 6.568], [3.148, 7.397, 7.772], [1.824, 9.548, 8.097], [3.17, 6.574, 6.368], [3.683, 3.306, 8.546], [4.172, 9.455, 9.163], [6.452, 5.507, 10.923], [0.639, 1.178, 12.625], [9.754, 5.874, 11.155], [3.572, 2.808, 10.112], [6.41, 7.693, 9.416], [0.199, 6.823, 6.118], [8.494, 9.266, 6.69], [4.538, 7.1, 5.639], [6.724, 8.22, 5.118], [5.628, 9.654, 11.195], [3.223, 5.859, 13.282], [7.877, 6.436, 6.752], [0.592, 8.653, 8.684], [3.957, 4.042, 11.162], [10.077, 9.801, 9.167], [9.049, 0.405, 9.655], [0.71, 6.601, 11.09], [6.888, 0.897, 13.874], [7.638, 0.006, 8.928], [9.227, 4.446, 11.754], [6.606, 1.887, 15.108], [3.407, 5.007, 6.619], [8.854, 4.558, 8.547], [1.837, 5.441, 11.067], [5.357, 8.448, 6.057], [2.126, 3.445, 12.866], [4.016, 9.436, 6.399], [3.747, 0.155, 12.665], [8.147, 7.855, 5.908], [7.968, 3.675, 6.288], [6.979, 1.038, 6.581], [7.304, 10.127, 7.401], [4.946, 0.571, 11.722], [5.679, 6.253, 9.821], [7.572, 9.733, 16.272], [4.506, 4.257, 7.535], [0.11, 7.644, 7.52], [5.345, 5.358, 8.448], [8.568, 4.513, 13.192], [3.329, 9.028, 7.847], [9.567, 7.525, 5.14], [6.842, 2.643, 6.916], [10.432, 3.399, 11.544], [8.563, 0.956, 13.703], [2.147, 8.638, 14.352], [9.743, 0.302, 12.737], [4.431, 7.227, 10.588], [0.883, 1.644, 15.741], [8.147, 3.589, 10.801], [2.841, 4.784, 12.187], [0.976, 7.555, 12.344], [4.624, 1.614, 10.48], [11.016, 4.021, 23.651], [3.949, 9.741, 18.242], [9.376, 8.473, 18.036], [11.014, 10.712, 22.126], [5.764, 9.593, 21.839], [7.493, 8.208, 19.71], [5.773, 7.132, 19.528], [5.764, 6.871, 21.639], [5.765, 4.342, 21.829], [7.512, 4.022, 23.649], [3.948, 2.988, 19.714], [9.264, 9.597, 21.833], [5.73, 1.834, 19.504], [7.514, 5.46, 22.12], [11.017, 6.828, 23.591], [11.012, 1.578, 23.603], [7.482, 2.982, 19.637], [2.263, 9.592, 21.834], [11.049, 8.23, 19.904], [10.966, 5.7, 19.897], [2.263, 8.119, 23.223], [3.966, 0.474, 19.97], [4.025, 4.511, 18.336], [9.265, 4.346, 21.837], [0.993, 4.278, 16.012], [5.655, 3.143, 17.838], [4.168, 4.843, 16.318], [7.599, 9.677, 18.289], [5.772, 1.62, 21.642], [9.264, 6.874, 21.637], [4.011, 9.268, 23.653], [7.6, 0.484, 19.968], [3.96, 5.755, 19.992], [11.01, 3.007, 19.662], [7.478, 4.434, 18.193], [2.264, 2.872, 23.228], [9.268, 7.041, 19.492], [5.764, 8.121, 23.226], [3.363, 2.498, 15.505], [7.625, 5.693, 19.935], [11.016, 5.458, 22.12], [4.015, 6.825, 23.595], [2.269, 6.869, 21.637], [11.012, 9.269, 23.65], [4.014, 10.706, 22.125], [11.039, 9.608, 18.464], [7.514, 6.828, 23.594], [7.515, 9.27, 23.652], [9.265, 1.626, 21.642], [2.25, 1.814, 19.532], [2.266, 4.339, 21.833], [5.776, 0.37, 18.176], [4.016, 4.019, 23.65], [4.015, 5.458, 22.12], [9.263, 8.124, 23.222], [5.766, 2.874, 23.224], [4.017, 1.577, 23.594], [9.245, 1.871, 19.513], [2.26, 1.619, 21.645], [4.044, 8.251, 19.647], [2.179, 8.435, 17.917], [7.514, 10.712, 22.127], [10.96, 4.443, 18.206], [11.002, 0.472, 20.004], [5.774, 5.654, 18.223], [9.265, 2.874, 23.228], [4.188, 9.906, 16.148], [2.209, 3.09, 17.783], [7.519, 1.579, 23.602], [5.256, 4.094, 13.954], [6.272, 9.925, 14.036], [2.269, 7.097, 19.511], [2.228, 0.421, 18.075], [9.246, 3.152, 17.778], [3.949, 8.007, 12.961], [2.426, 6.218, 15.511], [10.628, 7.03, 14.799], [10.173, 9.448, 13.501], [5.794, 8.393, 17.723], [6.286, 3.785, 12.104], [5.293, 7.563, 14.846], [5.806, 9.028, 15.742], [6.19, 1.414, 12.467], [2.652, 0.412, 14.643], [7.152, 4.439, 16.109], [9.188, 5.388, 15.191], [5.444, 3.603, 15.613], [2.235, 5.685, 18.031], [9.265, 5.684, 17.854], [9.093, 1.508, 16.027], [9.346, 0.483, 18.013]]}, "run_times": ["melt and quench of 2 cells with the learned potential PET-MAD, 64 runs (163 atoms): 3,437 to 7,328 s each on 4 vCPUs (AMD EPYC).", "r²SCAN relaxation, 128 runs (163 atoms): 124 to 927 s each on 16 vCPUs (AMD EPYC, Intel Xeon).", "HSE06 single point, 4 runs (163 atoms): 582 to 1,084 s each on 16 vCPUs (AMD EPYC, Intel Xeon)."]}